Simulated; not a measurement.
{"formula": "NbAuAl", "space_group": "P-6m2", "property": "Bader charges", "method": {"name": "r²SCAN, with Bader's analysis of the density", "program": "our DFT code", "known_error": "In our tests on over 100 crystals, our DFT code's and VASP's mean charges of an element differed by 0.01 e in the median, and by about 0.3 e at most, in perchlorates, where our DFT code's match a calculation with all the electrons."}, "notes": ["A Bader charge is not an oxidation state: in a salt it's usually smaller, and in an alloy it also counts how the atoms share the space.", "Our own script averages the atoms' charges, and gives any maximum of the density on a bond between two like atoms of a non-metal or metalloid to those atoms.", "Electrons between the atoms, as in an electride, count as an atom's unless the density has a maximum there.", "The values leave out spin–orbit coupling."], "structure": {"cell": {"a": 4.385, "c": 3.038}, "sites": [["Nb", "1a", 0, 0, 0], ["Au", "1d", "1/3", "2/3", 0.5], ["Al", "1f", "2/3", "1/3", 0.5]], "relaxed_in": "r²SCAN", "starting_structure": "a calculated one from the Alexandria database"}, "values": {"mean_charges_e": {"Nb": 0.98, "Au": -2.2, "Al": 1.22}, "mean_basin_volumes_Å3": {"Nb": 15.6, "Au": 25.2, "Al": 9.8}}, "ground_state": {"method": "r²SCAN", "program": "our DFT code", "energy_above_hull_meV_per_atom": 113, "magnetic_order": "none"}, "run_times": {"this_property": ["Our DFT code, r²SCAN single point with Bader charges (3 atoms, 4,950 k-points): 21 s on 4 vCPUs (Intel Xeon)."]}}